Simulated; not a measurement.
{"formula": "Mg2Rh2Si", "space_group": "P4/mbm", "property": "Bader charges", "method": {"name": "r²SCAN, with Bader's analysis of the density", "program": "our DFT code", "known_error": "In our tests on over 100 crystals, our DFT code's and VASP's mean charges of an element differed by 0.01 e in the median, and by about 0.3 e at most, in perchlorates, where our DFT code's match a calculation with all the electrons."}, "notes": ["A Bader charge is not an oxidation state: in a salt it's usually smaller, and in an alloy it also counts how the atoms share the space.", "Our own script averages the atoms' charges, and gives any maximum of the density on a bond between two like atoms of a non-metal or metalloid to those atoms.", "Electrons between the atoms, as in an electride, count as an atom's unless the density has a maximum there."], "values": {"mean_charges_e": {"Mg": 1.57, "Rh": -1.9, "Si": 0.66}, "mean_basin_volumes_Å3": {"Mg": 6.0, "Rh": 26.3, "Si": 15.0}}, "structure": {"cell": {"a": 6.091, "c": 4.291}, "sites": [["Mg", "4g", 0.1643, 0.6643, 0], ["Rh", "4h", 0.3474, 0.8474, 0.5], ["Si", "2b", 0, 0, 0.5]], "relaxed_in": "r²SCAN", "starting_structure": "a calculated one from the Open Quantum Materials Database"}, "ground_state": {"method": "r²SCAN", "program": "our DFT code", "energy_above_hull_meV_per_atom": 12, "magnetic_order": "none"}, "run_times": {"this_property": ["Our DFT code, r²SCAN single point with Bader charges (10 atoms, 512 k-points): 31 s on 4 vCPUs (AMD EPYC)."]}}